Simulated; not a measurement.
{"formula": "NaEuP2O7", "space_group": "P2_1/c", "property": "magnetic ordering temperature, exchange couplings and magnons", "method": {"name": "r²SCAN+U (U = 5.4 eV on Eu) linear response, with a classical Monte Carlo", "program": "The DFT code and UppASD 6.0.2", "known_error": "Our tests had too few crystals with such spins to give its error."}, "notes": ["These values belong to the calculated collinear order, which may well not be the real one, and another order would have others.", "The spins are turned slightly, with all the electrons free to relax, and the energy is mapped on E = −Σ J e·e over pairs of unit vectors, so a positive J favours parallel spins.", "The response is on a k-mesh of 40 points, with 452 empty bands and a smearing of 0.05 eV.", "The Curie–Weiss temperature is much rougher than an ordering temperature, and can have the wrong sign where couplings compete.", "With the same couplings, quantum spins S would have mean-field and Curie–Weiss temperatures (S + 1)/S times as large as these classical ones.", "The model leaves out the spins' dipolar energy, which matters where they order at a few kelvin.", "With a U the couplings and magnons may still be too strong. Classical spins order too low, which can hide that in the temperature.", "The remaining notes are on the crystal's structure and ground state.", "r²SCAN puts Eu's filled 4f levels too high, which narrows the gap of a compound of divalent Eu or closes it, and its volume can be 5% too small. It also binds trivalent Eu too weakly, by about 0.6 eV for each Eu atom beyond its usual error, in our test against measurement.", "Beside the open 4f shell of trivalent Ce, Eu or Yb, the gap in r²SCAN usually opens at the 4f levels, and was 4 to 8 times too narrow in our tests on five oxides.", "r²SCAN can choose the wrong magnetic order, or give one to a crystal that really has none."], "caution": "Some of these results are doubtful; see the notes after them.", "values": {"neel_temperature_K": null}, "structure": {"cell": {"a": 5.264, "b": 8.414, "c": 13.439, "beta": 111.34}, "sites": [["Na", "4e", 0.1399, 0.1124, 0.4228], ["Eu", "4e", 0.4594, 0.1961, 0.7324], ["P", "4e", 0.0809, 0.5022, 0.3186], ["P", "4e", 0.2302, 0.7434, 0.9686], ["O", "4e", 0.0425, 0.16, 0.5867], ["O", "4e", 0.1328, 0.1741, 0.8244], ["O", "4e", 0.1889, 0.5705, 0.4378], ["O", "4e", 0.2236, 0.0409, 0.2309], ["O", "4e", 0.2546, 0.575, 0.2606], ["O", "4e", 0.3094, 0.7381, 0.0881], ["O", "4e", 0.4459, 0.6782, 0.929]], "relaxed_in": "r²SCAN", "starting_structure": "a calculated one from the Materials Project"}, "ground_state": {"method": "r²SCAN", "program": "dft", "energy_above_hull_meV_per_atom": 0, "magnetic_order": "antiferromagnetic", "kind_of_order_is_decided_in_this_method": false}, "notes_on_the_results": {"notes": ["None of the figures below is given as a value, since its Eu has the moment of the trivalent ion, whose real orbital moment cancels its spin, so that the real crystal may lack the model's spins on Eu.", "In this calculation it is an insulator. Its spins are Eu 6.00 μB, with what they induce around them.", "The chief couplings in meV, each with the first atom's number of such neighbours and how their spins lie: Eu–Eu 0.00 (2 at 4.24 Å, opposed), +0.01 (2 at 5.26 Å, parallel), −0.01 (2 at 6.56 Å, opposed), −0.01 (2 at 6.92 Å, parallel).", "All of one atom's couplings add up to: Eu 0.00 meV. In such a sum each counts as positive where it favours this order. The model fades them out between 7 and 14 Å, and each sum is of the faded ones, though the chief couplings are given whole. Couplings that aren't listed change these sums markedly. In the model, parallel spins lie 0.02 meV per spin above this order, with the structure held.", "Cooled in UppASD, the model ends in another collinear order, 0.04 meV per spin below this order. That gain is 97.5% of the cooled state's energy. In that state the Eu–Eu pairs at 6.78 Å that are parallel in this order have a mean cosine of −1.00, and the Eu–Eu pairs at 6.92 Å that are parallel in this order have a mean cosine of −1.00.", "In a classical Monte Carlo (UppASD) the cooled state orders at 0.19 K, against 0.29 K in mean field. That state isn't the collinear order that was calculated. Couplings from small turns may not hold so far from the calculated order, so they suggest only that turning some spins would lower it. In one direction the order has next to no stiffness, so the Monte Carlo's figure depends much on the shape of the sample that was simulated, and isn't given as a value. The Curie–Weiss temperature is −0.12 K for these classical spins.", "In our tests this response put near neighbours' couplings up to about 4 meV too far in favour of the order that it started from. With couplings as weak as these, that can decide whether the order is stable, and raise its temperature and its magnons' energies and speeds.", "The remaining notes are on the crystal's structure and ground state.", "Its Eu has a moment of about 6 μB, which marks it as trivalent, or nearly so. The real trivalent ion has no moment in its ground state, since its orbital moment, which is left out here, cancels its spin. r²SCAN also puts its one empty majority-spin 4f level at or just above the Fermi level, which closes any real gap or makes it far too narrow.", "The magnetic order is undecided, since the lowest states are too close to rank with confidence."]}, "run_times": {"this_property": ["r²SCAN+U single point (44 atoms, 30 k-points, spin-polarised, light settings): 29 s on 16 vCPUs (AMD EPYC).", "r²SCAN+U single point with exchange couplings (44 atoms, 40 k-points, spin-polarised): 14 min on 32 vCPUs (AMD EPYC).", "UppASD, classical Heisenberg Monte Carlo temperature scan with the model's ground state (4 spins and 176 couplings per cell, supercells of some thousands of spins): 36 s on 16 vCPUs (AMD EPYC).", "Together these used 7.6 vCPU-hours."]}}